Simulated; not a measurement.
{"formula": "FeAs4", "space_group": "C2/m", "property": "Seebeck coefficient against doping and temperature", "of": {"carriers": "holes"}, "method": {"name": "Boltzmann equation at a constant relaxation time, on HSE06's bands with spin–orbit coupling", "program": "The DFT code and BoltzTraP2 26.3.1", "known_error": "In our tests on 16 doped crystals with gaps under 1 eV in r²SCAN, it missed 66 measured coefficients by 20 μV/K in the median, and nine in ten by under 70. Our tests had bands that were fitted to HSE06's levels at fewer k-points."}, "notes": ["Each mass is that of one parabolic band with as many holes and the same conductivity or Seebeck coefficient. Those are of the holes alone, and count the undoped crystal's own among them.", "While one sign of carrier conducts, the coefficient depends on how the relaxation time changes with energy, and not on its length. The second set of values has scattering in proportion to the density of states, which in doped crystals missed measurements by more, nearly always falling short, and sometimes had the wrong sign.", "The highest power factor is sought among the dopings of 10¹⁷ to 10²¹ per cm³ that give the coefficient the carriers' own sign, and leave the Fermi level within 0.5 eV of the gap.", "Doping only moves the Fermi level in the static crystal's bands, which is crude at 10²¹ per cm³. Phonon drag and polarons are left out, and whether the crystal can be so doped or so heated isn't calculated.", "The remaining notes are on the crystal's structure and ground state.", "r²SCAN puts the magnetic metals Cr, Fe and Co too low in energy beside many of their compounds, so one that has been made can seem unstable, most of all where that element is among its competing phases."], "caution": "Some of these results are doubtful; see the notes after them.", "values": {"net_doping_per_cm3": [1e+18, 1e+19, 1e+20, 1e+21], "seebeck_coefficient_microvolt_per_K": {"300 K": [408, 215, 69, 19], "600 K": [494, 302, 130, 38], "900 K": [216, 349, 177, 56]}, "seebeck_coefficient_with_scattering_by_density_of_states_microvolt_per_K": {"300 K": [374, 182, 30, 1], "600 K": [444, 250, 73, -1], "900 K": [311, 291, 110, 2]}, "seebeck_coefficient_by_axis_microvolt_per_K": {"best conducting": {"300 K": [408, 215, 68, 19], "600 K": [492, 299, 127, 35], "900 K": [234, 346, 174, 52]}, "second": {"300 K": [404, 211, 66, 31], "600 K": [489, 295, 124, 59], "900 K": [361, 345, 168, 83]}, "third": {"300 K": [446, 251, 105, 10], "600 K": [536, 360, 182, 25], "900 K": [-100, 390, 235, 43]}}, "conductivity_over_relaxation_time_1e18_per_ohm_m_s": {"300 K": [0.11, 1.1, 10, 61], "600 K": [0.11, 1.1, 9.8, 59], "900 K": [0.21, 0.98, 9.0, 56]}, "conductivity_over_relaxation_time_by_axis_1e18_per_ohm_m_s": {"best conducting": {"300 K": [0.27, 2.7, 25, 130], "600 K": [0.26, 2.5, 23, 130], "900 K": [0.48, 2.3, 21, 120]}, "second": {"300 K": [0.057, 0.56, 4.9, 28], "600 K": [0.052, 0.51, 4.5, 28], "900 K": [0.082, 0.45, 4.0, 27]}, "third": {"300 K": [0.011, 0.12, 1.7, 20], "600 K": [0.015, 0.15, 1.9, 19], "900 K": [0.064, 0.19, 2.1, 18]}}, "undoped_seebeck_coefficient_microvolt_per_K": {"300 K": 61, "600 K": 3, "900 K": -6}, "undoped_seebeck_coefficient_with_scattering_by_density_of_states_microvolt_per_K": {"300 K": -133, "600 K": 171, "900 K": 189}, "undoped_seebeck_coefficient_by_axis_microvolt_per_K": {"best conducting": {"300 K": 232, "600 K": 61, "900 K": 19}, "second": {"300 K": -548, "600 K": -518, "900 K": -326}, "third": {"300 K": -155, "600 K": 280, "900 K": 230}}, "undoped_conductivity_over_relaxation_time_1e18_per_ohm_m_s": {"300 K": 4.9e-06, "600 K": 0.01, "900 K": 0.18}, "undoped_conductivity_over_relaxation_time_by_axis_1e18_per_ohm_m_s": {"best conducting": {"300 K": 1.1e-05, "600 K": 0.023, "900 K": 0.4}, "second": {"300 K": 2.3e-06, "600 K": 0.0045, "900 K": 0.076}, "third": {"300 K": 2e-06, "600 K": 0.0037, "900 K": 0.06}}, "undoped_carriers_of_each_sign_per_cm3": {"300 K": 23000000000000.0, "600 K": 5.1e+16, "900 K": 9.9e+17}, "fermi_level_below_the_valence_band_top_eV": {"300 K": [-0.06, 0.01, 0.14, 0.49], "600 K": [-0.17, -0.05, 0.12, 0.48], "900 K": [-0.28, -0.13, 0.08, 0.46]}, "conductivity_mass_in_electron_masses": {"300 K": [0.25, 0.25, 0.27, 0.46], "600 K": [0.26, 0.27, 0.29, 0.48], "900 K": [0.29, 0.29, 0.31, 0.5]}, "seebeck_mass_in_electron_masses": {"300 K": [0.52, 0.51, 0.51, 0.65], "600 K": [0.52, 0.52, 0.54, 0.63], "900 K": [0.54, 0.54, 0.57, 0.63]}, "highest_power_factor_over_relaxation_time_1e10_W_per_m_K2_s": {"300 K": 5.9, "600 K": 17, "900 K": 30}, "doping_at_that_power_factor_per_cm3": {"300 K": 3e+19, "600 K": 1e+20, "900 K": 2e+20}, "seebeck_coefficient_at_that_power_factor_microvolt_per_K": {"300 K": 145, "600 K": 126, "900 K": 138}, "gap_of_these_bands_eV": 0.66}, "structure": {"cell": {"a": 10.292, "b": 3.753, "c": 4.955, "beta": 108.92}, "sites": [["Fe", "2a", 0, 0, 0], ["As", "4i", 0.2209, 0, 0.323], ["As", "4i", 0.4419, 0, 0.2364]], "relaxed_in": "r²SCAN", "starting_structure": "a calculated one, made by putting other elements into a structure from the Materials Project or the Crystallography Open Database and relaxing it with the learned potential PET-OMat"}, "ground_state": {"method": "r²SCAN", "program": "dft", "energy_above_hull_meV_per_atom": 12, "magnetic_order": "none"}, "notes_on_the_results": {"notes": ["HSE06's levels were calculated at every k-point. A rough fit to them, from r²SCAN's bands, served only to choose the first of those k-points.", "The bands have a gap of 0.66 eV, against a gap of 0.22 eV in r²SCAN with spin–orbit coupling. HSE06 was made self-consistent on a thin k-mesh, which can widen a narrow gap by about 0.05 eV.", "Within 0.3 eV of their top, the valence bands have maxima at the zone-boundary point k = (1, 0, 0) (one valley) and at the zone-boundary point k = (0, 0, 0.5) (one valley, 0.14 eV lower). Here k is in the reciprocal axes of the conventional cell. Valleys with a barrier of under 15 meV between them count as one. Where two bands cross, the interpolation can make the crossing look like a valley.", "The sums count the calculated bands' states within 1.2 eV of the band edges, with BoltzTraP2's limit on the Fermi function's argument (fd._FD_XMAX) set to 60. For the second set, our script finds the mean squared velocity at each energy in bins of 0.005 meV, on up to eight randomly shifted k-meshes.", "BoltzTraP2 interpolated the bands from 609 k-points that symmetry leaves distinct, and misses further points near the edges by about 1 meV. As a check, the sums were repeated with those further points in the interpolation, with other random shifts. That changes the given tables of Seebeck coefficients and conductivities by 2% or less, with a coefficient's size taken as at least 86 μV/K and at most 500.", "The undoped crystal's own electrons and holes change the coefficient by 10 μV/K or more up to 10¹⁹ per cm³ at 900 K, and the second set's often at heavier doping and lower temperature too. Those values hang on the gap, and on giving electrons and holes the same relaxation time.", "The undoped values hang on the gap, and the coefficient above all on the assumption that electrons and holes have the same relaxation time. At 300 and 900 K the two sets disagree even in its sign, so the bands alone don't settle it. At 300 and 600 K they hold only for a perfect crystal, since a real one's defects can outnumber so few carriers.", "The values without an axis are for grains of all orientations side by side. In so low a symmetry the axes are the conductivity's principal ones, which are found anew at each doping and temperature. It can conduct under 5% as well along the third as it does at best, so the coefficient there is of little use, and a few carriers of the other sign can set it.", "The remaining notes are on the crystal's structure and ground state.", "In r²SCAN, a gap as narrow as this crystal's is often half the real one, or less."]}, "run_times": {"this_property": ["r²SCAN+SOC single point with band energies, 7 runs (5 atoms, 243 k-points): from 10 s (bands at 18 k-points) to 46 s (bands at 175 k-points) on 16 vCPUs, summing to 2.1 min.", "Gaussian-process model of a hybrid's correction to the bands, 5 runs: 1 to 2 s each on 4 vCPUs (Intel Xeon), summing to 8 s.", "HSE06+SOC single point with band energies, 4 runs (5 atoms, 48 k-points, light settings): from 31 s to 49 s (both of those: bands at 20 k-points) on 16 vCPUs, summing to 2.8 min.", "HSE06+SOC single point with band energies, 5 runs (5 atoms, 48 k-points, light settings): from 56 s (bands at 38 k-points) to 7.1 min (bands at 215 k-points) on 16 vCPUs (Intel Xeon), summing to 19 min.", "BoltzTraP2, band interpolation and Boltzmann transport, 2 runs (5 atoms, 4 bands): 15 s (641 irreducible k-points) and 17 s (609 irreducible k-points) on 4 vCPUs (AMD EPYC).", "BoltzTraP2, band interpolation and search for valleys (5 atoms, 4 bands, 609 irreducible k-points): 8 s on 4 vCPUs (AMD EPYC).", "Together these used 6.3 vCPU-hours."]}}